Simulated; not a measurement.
{"formula": "CaIn2O4", "space_group": "Fd-3m", "property": "point defect", "of": {"defect": "F on O's site"}, "method": {"name": "r²SCAN supercell at one k-point, searched from several starting structures in PBEsol, corrected for its size, and set against HSE06's band edges", "program": "VASP 6.6.1, with our DFT code for the band edges and the permittivity, and pydefect 0.10.1 for the correction", "known_error": "Twenty donors' levels were 0.15 eV from measured ones on average, but the seven deeper than 0.1 eV were 0.4 off and the worst 1.4; formation energies were 0.5 eV off for Schottky and Frenkel pairs, nearly all in halides, and a like calculation of neutral oxygen vacancies was 0.8 eV off."}, "notes": ["Charges from +1 to −1 were calculated, in a supercell of 84 atoms whose images lie 11.4 Å apart. There, at one mean-value k-point, away from Γ, VASP relaxed ten defect structures with PBEsol, and then, with r²SCAN, the best at each charge that the defect held. A relaxation stops, often at its first step in the second functional, once it is predicted to gain under 4 meV more in the first or 8 meV in the second, and that gain is counted. One that runs out of steps may have up to 50 meV left. The size correction (after Kumagai and Oba) uses a static permittivity of 9.3.", "The remaining notes are on the crystal's structure and ground state.", "The gap in r²SCAN is typically 20 to 30% too narrow, by our tests."], "caution": "Some of these results are doubtful; see the notes after them.", "structure": {"origin_choice": 2, "cell": {"a": 9.28}, "sites": [["Ca", "8a", 0.125, 0.125, 0.125], ["In", "16d", 0.5, 0.5, 0.5], ["O", "32e", 0.264, 0.264, 0.264]], "relaxed_in": "r²SCAN", "starting_structure": "a calculated one from the Materials Project"}, "values": {"host_band_gap_eV": 3.56, "stable_charges": [1, 0], "transition_levels": [{"charges": "+1/0", "above_valence_band_eV": 3.51, "below_conduction_band_eV": 0.05, "kind": "shallow donor"}], "formation_energy_with_fermi_level_at_valence_band_top_eV": {"+1": -2.08, "0": 1.43}, "formation_energy_with_fermi_level_in_mid_gap_eV": -0.3, "growth_for_these_energies": {"favours_the_defect": "most", "chemical_potentials_from_elements_at_0_K_eV": {"F": -4.66, "O": -3.07}, "in_equilibrium_with": ["solid CaF₂ from the Materials Project", "solid InO from Alexandria"]}}, "ground_state": {"method": "r²SCAN", "program": "our DFT code", "energy_above_hull_meV_per_atom": 16, "magnetic_order": "none"}, "notes_on_the_results": {"notes": ["Aligned by the mean electrostatic potential, HSE06's valence-band top lies 0.69 eV below r²SCAN's, and its conduction-band bottom 0.23 eV above r²SCAN's, whose gap is 2.64 eV with the supercell's settings. Unless it is said below, a deep level stays put while those edges move, so its depth changes by that edge's shift.", "The level (+1/0) is shallow: no deeper state of its electron was found by a search that began in PBEsol, and a hydrogen-like model with a calculated band mass of 0.32 free-electron masses binds it by roughly 0.05 eV.", "At a charge of +1, it has 1 Ca at 2.27 Å and 3 In at 2.35 Å, where O had 3 In at 2.20 Å and 1 Ca at 2.23 Å.", "At a charge of −1 the extra electrons spread widely from each of the search's usual starting structures that settled in PBEsol, whose conduction band lies too low. So three distorted starting structures were relaxed again at a k-point where that band lies 0.87 eV higher. The lowest structure that kept those electrons localised was relaxed in r²SCAN at the usual k-point, and kept them there too.", "With the Fermi level at the valence-band top, the formation energy is 5.91 eV at a charge of −1. By these runs that charge is never stable, and in a larger cell the defect may not keep it.", "F₂ and O₂ are taken as no richer than at 1000 K and 1 bar, and all else is at 0 K. With the Fermi level less than 2.08 eV above the valence-band top its energy is below zero, so it would form until it had pushed the Fermi level back.", "Only the nearest neighbours are listed, so longer bonds may be left out. HSE06 often makes so wide a gap too narrow, by a few tenths of an eV or, in the widest, by over 2 eV, so levels may lie further from one edge or both than is given, and one just inside the true gap may be missed. The edges' error also passes into the formation energies of charged states, and of those with a shallow or localised carrier.", "The remaining notes are on the crystal's structure and ground state.", "The crystal lies 16 meV per atom above another structure of this formula, one built by analogy with a form of SrIn₂O₄, in space group Pnma."]}, "run_times": {"this_property": ["Our DFT code, r²SCAN single point (14 atoms, 4×4×4 k-mesh): 6 s on 4 vCPUs (Intel Xeon).", "Our DFT code, HSE06 single point with band energies (14 atoms, 4×4×4 k-mesh, bands at 1 k-point): 21 s on 16 vCPUs (Intel Xeon).", "Our DFT code, r²SCAN single point with band energies (14 atoms, 5×5×5 k-mesh, bands at 4 k-points): 4 s on 4 vCPUs (Intel Xeon 6975P-C).", "Our DFT code, r²SCAN DFPT Γ-point phonons, permittivity and Born charges with their ground state (14 atoms, 4×4×4 k-mesh, further k-points of its own for the field's response): 55 s on 4 vCPUs (Intel Xeon 6975P-C).", "pydefect, finite-size charge corrections, 11 runs: 2 to 3 s each on 4 vCPUs (AMD EPYC), summing to 30 s.", "Its runs, timed or not, include those on the perfect crystal, and any on an element, but not those behind its hull of competing phases."]}}